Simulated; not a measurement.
{"material": "amorphous Hf₈₈Ta₁₂ oxide", "family": "amorphous high-κ oxides", "design": {"base": "Hf", "second": "Ta", "second_percent": 12, "third": null, "third_percent": 0, "fourth": null, "fourth_percent": 0, "nitrogen": 0}, "nominal_atomic_percent": {"Hf": 28.76, "O": 67.32, "Ta": 3.92}, "method": "One cell of this glass, which learned potentials quenched from the melt and DFT then relaxed. One cell's values scatter about the glass's. Springs kept the hot anions from pairing. So fast a quench leaves more disorder than a real glass has, and the composition may really crystallise or unmix. VASP then calculated the cells in r²SCAN+rVV10 at one k-point, without spin. A cell counts as relaxed if no force is over 0.15 eV/Å. A learned potential proposes how the ions follow a strain or a field, and directions in which it slides are pinned. That can leave one cell's modulus a fifth too high. The moduli are Voigt's averages, an upper bound. Neighbours are counted within 1.32 times the cation's usual distance to its three nearest anions, and their means are over the cations. The mean bond length averages each kind of bond's median. The formation energy is from the elements' crystals and molecules, whose runs had their own cutoff and k-meshes, with no correction. The electrons' responses are plain r²SCAN's. The spectrum is of independent electrons on a finer mesh, with the empty bands raised by HSE06's shift. Tauc's line is fitted where α is 30,000 to 200,000 per cm, and no gap is given where it ends well below the cells' lowest transitions. The index is at 633 nm, from ε∞ in a finite field, with that spectrum's dispersion.", "check_against_measurements": {"summary": "Against measurements on dense films and bulk glasses of oxides and oxynitrides, this method's mean error, and its root-mean-square error in a change, were: density 1% low and 5% (45 cases); Young's modulus 18% low and 21% (29 cases); index 1% high and 3% (34 cases); dielectric constant κ 3% low and 37% (76 cases); Tauc gap 13% low and 23% (31 cases, and 1 with no value). Over amorphous materials of all sorts, they were 1% high and 2% for 50 bond lengths, and 1% high and 13% for 53 coordination numbers. No formation energy or thermal conductivity was compared.", "properties": {"density": {"bar": "met", "least_change_taken_as_resolved": "12%"}, "Young's modulus": {"bar": "missed, with an error in a change of 21% (23% among films), against a bar of 11% and 64% for predicting no change", "least_change_taken_as_resolved": "26%"}, "refractive index": {"bar": "missed, with an error in a change of 4.1% among films, against a bar of 3.5% and 19% for predicting no change", "least_change_taken_as_resolved": "7%"}, "dielectric constant κ": {"bar": "missed, with an error in a change of 37% (45% among films), against a bar of 15% and 90% for predicting no change", "least_change_taken_as_resolved": "57%"}, "Tauc gap": {"bar": "missed, with an error in a change of 23%, against a bar of 9% and 39% for predicting no change", "least_change_taken_as_resolved": "26%"}, "mean bond length": {"bar": "missed, with an error in a change of 2.7% among films, against a bar of 2% and 22% for predicting no change", "least_change_taken_as_resolved": "4%"}, "mean coordination number": {"bar": "missed, with an error in a change of 13% (15% among films), against a bar of 10% and 69% for predicting no change", "least_change_taken_as_resolved": "17%"}}}, "atoms_in_the_cell": {"Hf": 29, "O": 68, "Ta": 4}, "density_g_per_cm3": 9.151, "youngs_modulus_gpa": 150.388, "mean_coordination": 6.364, "mean_bond_length_angstrom": 2.098, "formation_energy_ev_per_atom": -3.625, "bulk_modulus_gpa": 134.461, "shear_modulus_gpa": 57.243, "failures": [], "structure_from_the_learned_potential": {"cubic_cell_side_angstrom": 10.851, "positions_angstrom": {"Hf": [[6.87, 6.63, 5.35], [4.43, 4.801, 4.376], [7.912, 9.499, 6.427], [1.108, 6.579, 5.436], [9.697, 3.754, 5.64], [6.818, 3.666, 8.79], [8.804, 2.426, 0.879], [8.495, 8.776, 10.164], [9.459, 8.456, 3.071], [3.587, 10.693, 1.649], [1.31, 9.453, 4.157], [0.522, 0.449, 10.193], [3.978, 5.15, 7.463], [3.701, 2.611, 9.69], [2.66, 2.787, 2.185], [2.686, 10.277, 7.054], [7.955, 5.524, 2.431], [0.396, 3.405, 8.842], [9.025, 0.774, 4.367], [0.243, 8.429, 8.39], [8.983, 6.0, 7.773], [6.814, 10.386, 1.501], [5.29, 4.469, 1.189], [10.786, 5.059, 0.972], [1.419, 8.436, 0.572], [5.464, 10.024, 4.406], [2.477, 5.781, 10.077], [5.324, 1.56, 6.736], [8.384, 0.892, 8.476]], "O": [[2.985, 1.703, 6.837], [2.287, 7.406, 3.824], [9.622, 6.623, 1.776], [10.167, 1.018, 0.777], [6.671, 5.872, 1.026], [3.986, 9.315, 8.386], [6.199, 8.655, 5.702], [9.519, 7.27, 9.292], [5.172, 10.348, 0.246], [6.862, 3.154, 1.772], [1.845, 8.642, 6.227], [10.842, 5.089, 4.821], [3.695, 1.707, 0.71], [7.331, 5.513, 8.714], [7.655, 10.731, 10.329], [6.615, 8.472, 9.503], [3.474, 9.61, 3.637], [10.622, 9.292, 10.382], [1.71, 7.698, 9.478], [8.285, 9.01, 1.377], [4.604, 3.326, 2.786], [8.234, 7.564, 6.687], [5.417, 0.679, 2.756], [3.328, 4.236, 0.35], [7.878, 2.377, 9.905], [8.006, 7.076, 3.734], [5.679, 8.957, 2.598], [10.42, 10.406, 3.674], [4.028, 5.761, 2.403], [10.048, 3.546, 10.589], [2.289, 0.938, 2.772], [10.701, 8.011, 4.654], [4.406, 10.706, 5.974], [2.886, 5.506, 5.797], [9.552, 4.037, 7.746], [3.388, 8.474, 1.246], [0.75, 3.209, 6.739], [2.61, 3.284, 4.305], [1.066, 3.815, 1.92], [2.539, 4.161, 8.636], [1.708, 2.06, 9.779], [4.912, 3.377, 7.88], [10.656, 2.101, 4.692], [6.445, 4.818, 3.736], [5.509, 3.56, 10.283], [6.623, 10.585, 7.678], [9.084, 9.648, 8.297], [4.059, 6.327, 8.967], [7.206, 2.235, 7.398], [8.151, 2.781, 4.422], [4.758, 1.023, 8.822], [5.491, 5.369, 6.183], [0.545, 8.755, 2.282], [10.239, 1.501, 8.779], [1.558, 0.203, 5.42], [5.223, 2.906, 5.122], [8.953, 0.449, 6.365], [0.582, 5.222, 9.771], [8.283, 5.208, 5.905], [8.136, 9.671, 4.331], [1.168, 10.284, 8.37], [1.551, 6.429, 0.946], [7.937, 0.999, 2.485], [6.58, 0.826, 4.987], [0.132, 6.733, 7.211], [2.078, 10.401, 0.317], [5.009, 6.945, 4.333], [9.254, 4.051, 2.061]], "Ta": [[6.411, 2.417, 3.589], [3.931, 7.621, 2.914], [5.472, 9.961, 9.21], [1.662, 2.149, 5.477]]}}, "structure_relaxed_by_dft": {"cubic_cell_side_angstrom": 10.824, "positions_angstrom": {"Hf": [[6.853, 6.614, 5.359], [4.406, 4.787, 4.369], [7.899, 9.465, 6.427], [1.086, 6.53, 5.413], [9.651, 3.725, 5.63], [6.811, 3.668, 8.754], [8.772, 2.431, 0.873], [8.503, 8.747, 10.132], [9.421, 8.433, 3.067], [3.579, 10.67, 1.651], [1.291, 9.406, 4.167], [0.524, 0.459, 10.179], [3.971, 5.133, 7.446], [3.703, 2.595, 9.657], [2.658, 2.796, 2.16], [2.686, 10.284, 7.046], [7.933, 5.512, 2.439], [0.402, 3.392, 8.813], [8.978, 0.772, 4.35], [0.293, 8.415, 8.318], [8.989, 5.981, 7.766], [6.799, 10.362, 1.481], [5.275, 4.467, 1.175], [10.743, 5.058, 0.959], [1.404, 8.422, 0.568], [5.472, 9.994, 4.401], [2.463, 5.765, 10.05], [5.33, 1.562, 6.707], [8.368, 0.895, 8.448]], "O": [[2.967, 1.698, 6.828], [2.275, 7.397, 3.859], [9.58, 6.626, 1.758], [10.118, 1.009, 0.783], [6.641, 5.882, 1.036], [3.977, 9.284, 8.35], [6.182, 8.624, 5.722], [9.539, 7.263, 9.257], [5.155, 10.298, 0.243], [6.847, 3.159, 1.747], [1.753, 8.629, 6.301], [10.797, 5.05, 4.778], [3.715, 1.699, 0.703], [7.334, 5.516, 8.723], [7.625, 10.698, 10.294], [6.63, 8.439, 9.431], [3.459, 9.579, 3.643], [10.603, 9.281, 10.347], [1.715, 7.677, 9.453], [8.27, 9.0, 1.37], [4.61, 3.309, 2.769], [8.245, 7.536, 6.673], [5.408, 0.675, 2.751], [3.314, 4.221, 0.357], [7.849, 2.368, 9.872], [7.983, 7.056, 3.741], [5.642, 8.932, 2.579], [10.371, 10.35, 3.692], [3.989, 5.729, 2.418], [10.01, 3.545, 10.555], [2.291, 0.955, 2.78], [10.647, 7.959, 4.649], [4.409, 10.682, 5.955], [2.879, 5.49, 5.782], [9.51, 4.002, 7.736], [3.368, 8.454, 1.246], [0.748, 3.194, 6.71], [2.608, 3.305, 4.274], [1.05, 3.798, 1.891], [2.531, 4.152, 8.607], [1.703, 2.077, 9.801], [4.904, 3.362, 7.853], [10.629, 2.076, 4.669], [6.424, 4.788, 3.724], [5.495, 3.556, 10.243], [6.615, 10.57, 7.651], [9.078, 9.636, 8.271], [4.063, 6.3, 8.959], [7.202, 2.24, 7.359], [8.134, 2.783, 4.411], [4.751, 1.013, 8.793], [5.485, 5.344, 6.171], [0.545, 8.729, 2.29], [10.224, 1.501, 8.753], [1.57, 0.193, 5.399], [5.195, 2.894, 5.103], [8.93, 0.448, 6.344], [0.568, 5.214, 9.736], [8.267, 5.187, 5.901], [8.06, 9.659, 4.305], [1.188, 10.289, 8.375], [1.541, 6.416, 0.945], [7.906, 1.016, 2.473], [6.577, 0.835, 4.971], [0.153, 6.663, 7.198], [2.069, 10.383, 0.33], [5.009, 6.933, 4.323], [9.235, 4.046, 2.061]], "Ta": [[6.385, 2.42, 3.567], [3.922, 7.611, 2.913], [5.47, 9.923, 9.181], [1.655, 2.142, 5.43]]}}, "run_times": ["melt and quench on the learned potential PET-MAD-S 1.6 (with VASP's single points, to correct its pressure), 6 runs (101 atoms): 5,211 to 10,209 s each on 4 vCPUs (AMD EPYC, Intel Xeon).", "r²SCAN+rVV10 relaxation in VASP, 6 runs (101 atoms): 393 to 1,089 s each on 16 vCPUs (AMD EPYC).", "r²SCAN response to a field in VASP, 4 runs (101 atoms): 1,624 to 1,939 s each on 16 vCPUs (AMD EPYC).", "r²SCAN+rVV10 force constants in VASP, 4 runs (101 atoms): 572 to 744 s each on 16 vCPUs (AMD EPYC).", "r²SCAN+rVV10 elastic constants in VASP, 6 runs (101 atoms): 815 to 1,511 s each on 16 vCPUs (AMD EPYC).", "HSE06 levels in VASP, 4 runs (101 atoms): 273 to 450 s each on 16 vCPUs (AMD EPYC).", "r²SCAN optical spectrum in VASP, 4 runs (101 atoms): 448 to 874 s each on 16 vCPUs (AMD EPYC, Intel Xeon)."]}